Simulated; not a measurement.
{"material": "3 layers of InSe, stacked as AbbA BccB CaaC, in a vertical field", "series": ["3 layers of InSe, stacked as AbbA BccB CaaC: the vertical field changes"], "method": "Plane-wave PAW DFT in VASP, for free-standing layers, in r²SCAN+rVV10, rev-vdW-DF2 and LDA at 380 eV and 9×9 k-points. Each method's structures were relaxed with no field or carriers, and their atoms are held, so only the electrons respond. A uniform field is applied across the layers, with a dipole correction. The stated field is the one in the vacuum, which is D/ε₀, and is positive upward. HSE06 gives single points on the r²SCAN+rVV10 structures, at 350 eV and 6×6 k-points. Levels are generalised Kohn–Sham ones, on the mesh and the lines of symmetry, or for HSE06 on its mesh and at the main method's edges and valleys. There is no spin or spin–orbit coupling. Each layer's type of structure is assumed, and it may never have been made in that form. The FFT grids are set by hand, so that compared runs share them, and VASP warns wherever one is under its accurate size.", "definitions": "A stacking's letters are its planes' sites from the bottom, with capitals for the anions and a space between layers. The potential's step is the electrostatic potential in the vacuum above less that below, and so is positive where the dipole points up. Here the applied field's own drop is taken out, so the step has the layers' own dipole and the induced one. The screened thickness is the step's slope against the field, which for a uniform slab is its thickness times 1 − 1/ε. A gap is null where it wasn't calculated, or where the vacuum's own levels come near the conduction edge. Each list runs over the stated points.", "known_errors": ["The response to a field wasn't checked against measurements. With no field, r²SCAN+rVV10's steps are 10% off measured ones in bilayers and 20% in thicker stacks, for BN and dichalcogenides. It puts MoS₂'s above those of WS₂, MoSe₂ and WSe₂, where the one study of all four puts it lowest.", "With the atoms held, the lattice's own response is missing.", "Band edges and gaps weren't checked against measurements. These methods' gaps, HSE06's included, are usually under a free layer's quasiparticle gap."], "fields_V_per_nm": [-2, -1, -0.4, 0, 0.4, 1, 2], "stack": {"potential's_step_mV": {"r²SCAN+rVV10": [-4324.0, -2163.0, -866.1, -1.3, 863.5, 2160.4, 4323.3], "rev-vdW-DF2": [-4495.6, -2254.9, -911.0, -15.1, 880.8, 2224.6, 4466.5], "LDA": [-4407.4, -2215.7, -901.2, -25.0, 851.2, 2165.6, 4357.0], "HSE06": [null, null, null, null]}, "screened_thickness_A": {"r²SCAN+rVV10": 21.62, "rev-vdW-DF2": 22.41, "LDA": 21.91, "HSE06": 21.45}, "gap_eV": {"r²SCAN+rVV10": [1.161, 1.258, 1.29, 1.297, 1.294, 1.269, 1.179], "rev-vdW-DF2": [0.659, 0.701, 0.715, 0.719, 0.719, 0.71, 0.676], "LDA": [0.757, 0.793, 0.805, 0.808, 0.808, 0.801, 0.772], "HSE06": [1.481, null, null, 1.632, null, null, 1.501]}}, "r²SCAN+rVV10_structure_of_the_stack": {"cell_A": [[3.4685, -2.0026, 0.0], [3.4685, 2.0026, 0.0], [0.0, 0.0, 37.0]], "fractional_positions": {"Se": "0.0000 0.0000 0.1988; 0.0000 0.0000 0.3433; 0.3333 0.3333 0.4278; 0.3333 0.3333 0.5723; 0.6667 0.6667 0.6567; 0.6667 0.6667 0.8012", "In": "0.3333 0.3333 0.2334; 0.3333 0.3333 0.3087; 0.6667 0.6667 0.4623; 0.6667 0.6667 0.5377; 0.0000 0.0000 0.6913; 0.0000 0.0000 0.7666"}}, "run_times": ["r²SCAN+rVV10 relaxation in VASP, 2 runs (4 atoms): 139 to 314 s each on 8 vCPUs (AMD EPYC, Intel Xeon).", "r²SCAN+rVV10 relaxation in VASP (12 atoms): 739 s on 16 vCPUs (AMD EPYC).", "r²SCAN+rVV10 single point and bands in a field in VASP, 6 runs (12 atoms): 301 to 2,014 s each on 32 vCPUs (AMD EPYC, Intel Xeon).", "r²SCAN+rVV10 single point and bands in VASP (12 atoms): 243 s on 32 vCPUs (AMD EPYC).", "rev-vdW-DF2 relaxation in VASP, 2 runs (4 to 12 atoms): 170 to 422 s each on 8 vCPUs (AMD EPYC).", "rev-vdW-DF2 single point and bands in a field in VASP, 6 runs (12 atoms): 224 to 1,725 s each on 16 vCPUs (AMD EPYC, Intel Xeon).", "rev-vdW-DF2 single point and bands in VASP (12 atoms): 208 s on 16 vCPUs (AMD EPYC).", "LDA relaxation in VASP, 2 runs (4 to 12 atoms): 49 to 339 s each on 8 vCPUs (AMD EPYC).", "LDA single point and bands in a field in VASP, 6 runs (12 atoms): 217 to 782 s each on 16 vCPUs (AMD EPYC).", "LDA single point and bands in VASP (12 atoms): 210 s on 16 vCPUs (Intel Xeon).", "HSE06-D3(BJ) single point in VASP, 3 runs (12 atoms): 871 to 1,315 s each on 32 vCPUs (AMD EPYC, Intel Xeon)."]}